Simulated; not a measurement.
{"formula": "Ti5WIn2", "space_group": "I4/mmm", "property": "relaxed structure and formation energy", "method": {"name": "r²SCAN", "program": "dft", "known_error": "On alloys and other crystals with few anions or none in our tests, it missed measured formation enthalpies by 0.05 eV per atom and volumes by 1.5% on average. Its competing phases and elements may have used any of our builds. Put on one zero, their energies agreed within 0.13 meV per atom in nine of ten, but about one magnetic run in fifty ended in another state."}, "notes": ["A learned potential took the relaxation's first steps, and DFT finished it. No distortion of lower symmetry was looked for, except any that an order of spins or orbitals brings, so the crystal may be unstable against one.", "The values with spin–orbit coupling rest on a further run, with no atom moved and the spins started along c. All the others leave it out.", "The hull is built from a list of measured and predicted phases of these elements, in the same method. Most of those were relaxed by a learned potential and then loosely by DFT, which in a few left the potential's cell as it was.", "In our tests the cohesive energies of 22 transition metals missed by 0.4 eV per atom on average, and a compound carries its elements' errors in proportion.", "The states at the Fermi level are averaged over about 0.1 eV.", "A label such as Ti1 counts that element's sites, in the structure's order.", "The formation energy is relative to ω-Ti (lower in r²SCAN than its usual form), bcc W and tetragonal In.", "Our list of phases has no other structure of this formula, so none was compared.", "r²SCAN can give a metal moments that are too large, or that the real one lacks, and can choose the wrong order."], "structure": {"cell": {"a": 4.693, "c": 12.91}, "sites": [["Ti", "2a", 0, 0, 0], ["Ti", "8g", 0, 0.5, 0.1132], ["W", "2b", 0, 0, 0.5], ["In", "4e", 0, 0, 0.2504]], "relaxed_in": "r²SCAN", "before_relaxation": {"source": "a calculated one from the Alexandria database", "space_group": "I4/mmm", "cell": {"a": 4.691, "c": 12.993}, "sites": [["Ti", "2a", 0, 0, 0], ["Ti", "8g", 0, 0.5, 0.1113], ["W", "2b", 0, 0, 0.5], ["In", "4e", 0, 0, 0.2496]]}}, "values": {"formation_energy_eV_per_atom": -0.194, "energy_above_hull_meV_per_atom": 14, "cohesive_energy_eV_per_atom": 4.72, "band_gap_eV": 0.0, "states_at_fermi_level_per_eV_per_atom": 0.56, "unenhanced_sommerfeld_coefficient_mJ_per_K2_per_mol_of_atoms": 1.31, "density_g_per_cm3": 7.63, "volume_Å3_per_atom": 17.77, "magnetic_order": "antiferromagnetic", "kind_of_order_is_decided_in_this_method": true, "net_moment_μB_per_formula_unit": 0.0, "formation_energy_with_spin_orbit_eV_per_atom": -0.19, "band_gap_with_spin_orbit_eV": 0.0, "states_at_fermi_level_with_spin_orbit_per_eV_per_atom": 0.57, "dimensions_of_bonding": 3, "is_polar": false, "nearest_neighbours_Å": {"Ti–Ti": 2.76, "Ti–W": 2.76, "Ti–In": 2.93}, "neighbours": {"Ti1": "8 Ti at 2.76 Å, 2 In at 3.23 Å and 4 W at 3.32 Å", "Ti2": "7 Ti (2 at 2.76, 1 at 2.92 and 4 at 3.32 Å), 2 W at 2.76 Å and 4 In (2 at 2.93 and 2 at 2.94 Å)", "W": "12 Ti (8 at 2.76 and 4 at 3.32 Å) and 2 In at 3.22 Å", "In": "9 Ti (4 at 2.93, 4 at 2.94 and 1 at 3.23 Å), 1 W at 3.22 Å and 4 In at 3.32 Å"}, "lowest_mixture_of_other_formulas": [{"formula": "Ti3In", "space_group": "I4/mmm", "share_of_atoms": 0.5, "formation_energy_eV_per_atom": -0.197, "structure_is_from": "the Materials Project"}, {"formula": "Ti2WIn", "space_group": "P4/mmm", "share_of_atoms": 0.5, "formation_energy_eV_per_atom": -0.219, "structure_is_from": "OQMD"}], "energy_above_that_mixture_meV_per_atom": 14}, "run_times": {"relaxation_and_ground_state": ["The learned potential PET-MAD, first guess at the structure, which DFT may not use (8 atoms): 17 s on 4 vCPUs (AMD EPYC).", "r²SCAN single point, 7 runs: from 10 s (8 atoms, 243 k-points, light settings) to 39 s (8 atoms, 800 k-points, spin-polarised) on 4 vCPUs, summing to 2.2 min.", "r²SCAN single point, 4 runs (16 atoms, spin-polarised): from 12 s to 45 s (both of those: 128 k-points, light settings) on 16 vCPUs (AMD EPYC), summing to 1.7 min.", "r²SCAN relaxation, 3 runs (spin-polarised): from 12 s (8 atoms, 256 k-points, 5 steps) to 26 s (8 atoms, 800 k-points, 4 steps) on 16 vCPUs (AMD EPYC), summing to 59 s.", "r²SCAN single point with band energies (16 atoms, 320 k-points, bands at 137 k-points, spin-polarised): 57 s on 16 vCPUs (AMD EPYC).", "r²SCAN single point with density of states (16 atoms, 90 k-points, 720-point k-mesh for the density of states, spin-polarised): 27 s on 16 vCPUs (AMD EPYC).", "r²SCAN+SOC single point with density of states (16 atoms, 90 k-points, 720-point k-mesh for the density of states): 1.9 min on 16 vCPUs (AMD EPYC).", "Together these used 1.8 vCPU-hours."]}}